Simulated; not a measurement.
{"formula": "Y2GeSb", "space_group": "Cmcm", "property": "electric field gradients and quadrupole couplings", "method": {"name": "r²SCAN+rVV10", "program": "dft", "known_error": "In our tests on 74 crystals, 83 quadrupole couplings of various elements lay typically 10% from the measured ones, and within 25% four times in five, though small ones can be far off."}, "notes": ["The gradients are for atoms at rest. Vzz is the tensor's principal value of largest size. A coupling is the size of eQVzz/h, for the isotope's tabulated quadrupole moment Q (Stone, IAEA, INDC(NDS)-0833, 2021). A site's number counts its element's sites in the structure's order.", "Spin–orbit coupling is left out, which can move the gradients at and beside Sb. In our tests it moved some heavy elements' by next to nothing, and Bi's in Bi₂Se₃ by over half."], "caution": "Some of these results are doubtful; see the notes after them.", "values": {"sites": {"Y1": {"Vzz_1e21_V_per_m2": -1.86, "asymmetry": 0.56}, "Y2": {"Vzz_1e21_V_per_m2": 4.25, "asymmetry": 0.1}, "Ge": {"Vzz_1e21_V_per_m2": -11.2, "asymmetry": 0.16, "isotope": "73Ge", "quadrupole_coupling_size_MHz": 53.3, "highest_NQR_line_MHz": 8.87}, "Sb": {"Vzz_1e21_V_per_m2": 1.16, "asymmetry": 0.27, "Vzz_axis": "along c", "isotope": "121Sb", "quadrupole_coupling_size_MHz": 15.3, "highest_NQR_line_MHz": 4.52}}}, "structure": {"cell": {"a": 4.349, "b": 23.133, "c": 4.155}, "sites": [["Y", "4c", 0, 0.0604, 0.25], ["Y", "4c", 0, 0.3221, 0.25], ["Ge", "4c", 0, 0.4576, 0.25], ["Sb", "4c", 0, 0.1887, 0.25]], "relaxed_in": "r²SCAN+rVV10", "starting_structure": "a calculated one from the Alexandria database"}, "ground_state": {"method": "r²SCAN+rVV10", "program": "dft", "energy_above_hull_meV_per_atom": 70, "magnetic_order": "none"}, "notes_on_the_results": {"notes": ["At Sb, a coarser mesh of k-points changes the gradient by 10%.", "By Löwdin's projections, Sb's p orbital along the axis of Vzz holds 1.30 electrons, and the two across it 1.32 each on average. These counts move charge from anions to cations, so they compare only between sites with like neighbours, and to about 0.03 electron. In our tests an imbalance of under 0.2 electron followed the gradient poorly.", "At Y1, Y2 and Ge, a coarser mesh of k-points may change the gradient by up to a quarter, or by 0.04 × 10²¹ V/m² where it is small."]}, "run_times": {"this_property": ["r²SCAN+rVV10 single point with electric field gradients, 2 runs (8 atoms): 7 s (880 k-points) and 31 s (1,920 k-points) on 16 vCPUs (AMD EPYC).", "r²SCAN+rVV10 single point (8 atoms, 480 k-points): 14 s on 16 vCPUs (AMD EPYC).", "Together these used 14 vCPU-minutes."]}}